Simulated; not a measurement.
{"formula": "PrZnPO", "space_group": "R-3m", "property": "infrared spectrum", "method": {"name": "r²SCAN, from the harmonic vibrations at Γ and the Born charges", "program": "our DFT code", "known_error": "In our tests of r²SCAN on 200 measured infrared and Raman lines of 41 crystals, half of the frequencies were within 1.6% and nine in ten within 7%, soft ones worst, but no intensity was compared with a measurement; none of those tests used our PAW files with 4f in the core."}, "notes": ["By symmetry, the optical modes are 4A1g + 4Eg, seen in Raman spectra alone; and 3A2u + 3Eu, seen in infrared spectra alone.", "Only a few kinds of bond are examined in naming a mode's motion, so it may also stretch others.", "The lines are at their harmonic, transverse frequencies. Stability away from Γ wasn't calculated. Intensities are areas, averaged over directions and for a mole of the formula as it's written. A relative one has the largest as 100, and is null where symmetry forbids the line. Brackets give the direction of the field that is absorbed. Only the main shares of the kinetic energy are given.", "The remaining notes are on the crystal's structure and ground state.", "Pr is calculated as trivalent, with its 4f electrons held in the core, so their moment and levels are left out. Its PAW file is pslibrary's, regenerated with an added f projector that was set by agreement with VASP.", "Pr's filled 4f level can really lie above the anions' bands, and narrow the gap greatly.", "The gap in r²SCAN is typically 20 to 30% too narrow, by our tests."], "caution": "Some of these results are doubtful; see the notes after them.", "structure": {"cell": {"a": 4.004, "c": 31.35}, "sites": [["Pr", "6c", 0, 0, 0.1182], ["Zn", "6c", 0, 0, 0.304], ["P", "6c", 0, 0, 0.3847], ["O", "6c", 0, 0, 0.195]], "relaxed_in": "r²SCAN", "starting_structure": "a calculated one from the Materials Project"}, "values": {"infrared_active_lines": 6, "strongest_line_cm-1": 341, "its_intensity_km_per_mol": 969, "total_intensity_km_per_mol": 3311, "highest_polar_longitudinal_frequency_cm-1": 525, "lines": [{"frequency_cm-1": 76, "symmetry": "Eg", "relative_intensity": null, "raman_active": true, "kinetic_energy": "Zn 50%, Pr 28%, P 20%"}, {"frequency_cm-1": 87, "symmetry": "Eu (⊥ c)", "relative_intensity": 2, "raman_active": false, "kinetic_energy": "Zn 50%, Pr 35%"}, {"frequency_cm-1": 111, "symmetry": "Eg", "relative_intensity": null, "raman_active": true, "kinetic_energy": "Pr 69%, Zn 25%"}, {"frequency_cm-1": 132, "symmetry": "A1g", "relative_intensity": null, "raman_active": true, "kinetic_energy": "Zn 98%"}, {"frequency_cm-1": 135, "symmetry": "A2u (∥ c)", "relative_intensity": 3, "raman_active": false, "kinetic_energy": "Zn 51%, Pr 36%"}, {"frequency_cm-1": 182, "symmetry": "A1g", "relative_intensity": null, "raman_active": true, "kinetic_energy": "Pr 91%"}, {"frequency_cm-1": 224, "symmetry": "A2u (∥ c)", "relative_intensity": 74, "raman_active": false, "kinetic_energy": "P 65%, Zn 21%", "motion": "stretches Zn–P"}, {"frequency_cm-1": 268, "symmetry": "Eu (⊥ c)", "relative_intensity": 97, "raman_active": false, "kinetic_energy": "P 74%, Zn 24%", "motion": "stretches Zn–P"}, {"frequency_cm-1": 278, "symmetry": "Eg", "relative_intensity": null, "raman_active": true, "kinetic_energy": "P 74%, Zn 25%", "motion": "stretches Zn–P"}, {"frequency_cm-1": 318, "symmetry": "A1g", "relative_intensity": null, "raman_active": true, "kinetic_energy": "P 94%", "motion": "stretches Zn–P"}, {"frequency_cm-1": 341, "symmetry": "Eu (⊥ c)", "relative_intensity": 100, "raman_active": false, "kinetic_energy": "O 90%", "motion": "stretches Pr–O"}, {"frequency_cm-1": 395, "symmetry": "Eg", "relative_intensity": null, "raman_active": true, "kinetic_energy": "O 97%", "motion": "stretches Pr–O"}, {"frequency_cm-1": 418, "symmetry": "A1g", "relative_intensity": null, "raman_active": true, "kinetic_energy": "O 99%", "motion": "stretches Pr–O"}, {"frequency_cm-1": 430, "symmetry": "A2u (∥ c)", "relative_intensity": 66, "raman_active": false, "kinetic_energy": "O 80%", "motion": "stretches Pr–O"}]}, "ground_state": {"method": "r²SCAN", "program": "our DFT code", "energy_above_hull_meV_per_atom": 0, "magnetic_order_without_4f_moments": "none"}, "notes_on_the_results": {"notes": ["The second strongest line, at 268 cm⁻¹, is 97% as strong as the strongest, so a small error could make them change places.", "The Born charges, as means over directions and each element's atoms, are 4.41 for Pr, 1.71 for Zn, −2.86 for P and −3.26 for O. A line's dipole needn't follow from the mean Born charges, since their principal values run from 1.26 to 1.94 for Zn.", "The remaining notes are on the crystal's structure and ground state.", "Learned potentials relaxed some other structures of this formula and put them higher, and DFT didn't calculate them, so one may still be lower."]}, "run_times": {"this_property": ["Our DFT code, r²SCAN DFPT Γ-point phonons, permittivity and Born charges with their ground state (8 atoms, 169 k-points, 784-point k-mesh for the field's response in a reduced basis, 1,568-point k-mesh for the sum of the electric susceptibility): 5.9 min on 16 vCPUs (AMD EPYC)."]}}